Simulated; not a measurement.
{"material": "MoNi₃ on AlN(000-1)", "family": "contacts to nitride semiconductors", "design": {"semiconductor": "AlN", "face": "(000-1)", "contact": "MoNi3"}, "name": "MoNi₃ on AlN(000-1)", "semiconductor": "AlN", "semiconductor_face": "(000-1)", "contact": "MoNi3", "contact_structure": "relaxed from COD 1522820", "contact_space_group": "Pmmn", "spin": "none, so any magnetic order is left out", "terminating_element": null, "segregated_element": null, "method": "Periodic cells of alternating semiconductor and contact, each with two interfaces and its own orientation of the contact, which takes the strain. The learned potential PET-MAD chose each cell's endings and arrangement. Our DFT code then relaxed all but the semiconductor's middle in r²SCAN (PAW, 480 eV). A barrier joins r²SCAN's Fermi level to the bulk's HSE06 band edges through the electrostatic potential in that middle, with spin–orbit coupling in the valence edge. It is the named face's, and the interface energy is the mean of that face's and the opposite one's. The interface energy is against the bulk semiconductor and the strained contact, whose strain energy is the learned potential's, at the chemical potentials given, which are in the middle of any range that is left free, and against the pure element for any added atoms. That with no reservoir has each cell at the potentials that favour it least, of those that the two crystals allow. A relaxation has settled once its forces are under 0.12 eV/Å and the next step promises under 0.03 eV, or once they are under 0.35 eV/Å and two steps have gained under 0.03 eV.", "check_against_measurements": {"summary": "This method failed its comparison with measurements on such contacts. Against published electron barriers of 13 contacts on GaN and AlN, it was 1.16 eV off (root mean square), though studies of n-type and p-type layers differ by more than that among themselves. Within one study, the difference between two contacts was 1.00 eV off, which is worse than the 0.42 eV of predicting none. AlGaN₂, BN, most compounds and interface energies are unchecked. That comparison came before the search was made to favour stoichiometric faces, and a rerun of most of its cases was still worse than predicting none. The calculated gaps of GaN and AlN are 3.15 and 5.61 eV, against a measured 3.43 (Liu et al., MRS Proceedings) and 6.02 (Physical Review B 82, 075208, 2010). So these values are this method's, and aren't known to be a real contact's.", "properties": {}}, "notes": ["on this polar face the barrier is rough, as the potential's slope in the semiconductor's middle is followed in a straight line to the face", "every interface is clean and at 0 K; the search lets the outer 3 to 4 Å of each crystal mix, which for a reactive metal can take up most or all of the contact, as that may be only 11 Å thick", "the search is short and can miss the lowest arrangement, and the barriers have no image lowering or band bending", "the k-mesh is shifted to leave out the zone's centre, so states at a band's very edge aren't sampled; a negative barrier means that the Fermi level lies in the band, and its size is rough", "VASP supplied the band edges' small steps from the k-mesh to the true extrema, and the spin–orbit shift", "in choosing the cells, any more or less N than a stoichiometric face has was priced at whichever end of the semiconductor's range of chemical potentials favours it least", "the search could add or remove outer atoms, so the element that meets the contact needn't be the one that usually ends this face"], "electron_barrier_eV": 3.29, "hole_barrier_eV": 2.32, "hse06_band_gap_eV": 5.61, "interface_energy_J_per_m2": 2.68, "interface_energy_with_no_reservoir_J_per_m2": 2.7, "values_are": "means over the cells", "cells_without_a_result": 0, "barrier_standard_error_eV": 0.19, "barrier_standard_error_is": "from the 0.27 eV by which such a contact's cells usually scatter", "chemical_potentials_against_the_elements_eV": {"Al": -1.63, "N": -1.63, "Mo": -0.11, "Ni": -0.04}, "cells": [{"contact_face": "(011)", "contact_strains_percent": [6.9, -2.1], "area_angstrom2": 58.5, "formula": "Al63Mo16N63Ni51", "electron_barrier_eV": 3.19, "hole_barrier_eV": 2.42, "interface_energy_J_per_m2": 2.6, "rough_electron_barrier_at_the_opposite_face_eV": 2.6, "k_mesh": [4, 4, 1], "largest_force_eV_per_angstrom": 0.042, "relaxation_settled": true, "thickest_mixed_layer_angstrom": 0.0, "contact_atoms": 67, "contact_atoms_over_3.6_angstrom_from_the_semiconductors": 43, "structure_from_the_learned_potential": {"lattice_angstrom": [[6.212, 5.38, 0.0], [-7.765, 2.69, 0.0], [-1.073, -2.091, 36.201]], "species": ["Ni", "Ni", "Ni", "Ni", "Mo", "Mo", "Mo", "Mo", "Ni", "Ni", "Ni", "Ni", "Ni", "Ni", "Ni", "Ni", "Ni", "Al", "Al", "Al", "Al", "Al", "Al", "Al", "N", "N", "N", "N", "N", "N", "N", "Al", "Al", "Al", "Al", "Al", "Al", "Al", "N", "N", "N", "N", "N", "N", "N", "Al", "Al", "Al", "Al", "Al", "Al", "Al", "N", "N", "N", "N", "N", "N", "N", "Al", "Al", "Al", "Al", "Al", "Al", "Al", "N", "N", "N", "N", "N", "N", "N", "Al", "Al", "Al", "Al", "Al", "Al", "Al", "N", "N", "N", "N", "N", "N", "N", "Al", "Al", "Al", "Al", "Al", "Al", "Al", "N", "N", "N", "N", "N", "N", "N", "Al", "Al", "Al", "Al", "Al", "Al", "Al", "N", "N", "N", "N", "N", "N", "N", "Al", "Al", "Al", "Al", "Al", "Al", "Al", "N", "N", "N", "N", "N", "N", "N", "Al", "Al", "Al", "Al", "Al", "Al", "Al", "N", "N", "N", "N", "N", "N", "N", "Ni", "Ni", "Ni", "Ni", "Ni", "Ni", "Mo", "Mo", "Mo", "Mo", "Ni", "Ni", "Ni", "Ni", "Ni", "Ni", "Ni", "Ni", "Ni", "Ni", "Ni", "Ni", "Mo", "Mo", "Mo", "Mo", "Ni", "Ni", "Ni", "Ni", "Ni", "Ni", "Ni", "Ni", "Ni", "Ni", "Ni", "Ni", "Mo", "Mo", "Mo", "Mo", "Ni", "Ni", "Ni", "Ni", "Ni", "Ni", "Ni", "Ni"], "cartesian_positions_angstrom": [[0.954, 6.401, -14.858], [4.84, 5.091, -14.806], [-2.31, 3.211, -14.174], [1.558, 1.895, -14.133], [0.135, 4.007, -14.025], [-3.754, 5.28, -13.786], [-0.87, 7.523, -13.302], [3.083, 6.264, -13.264], [-4.678, 2.807, -13.201], [-0.768, 1.56, -13.063], [-1.598, 5.275, -12.547], [2.236, 3.772, -12.5], [0.811, 5.831, -12.465], [4.61, 4.576, -12.402], [-2.728, 3.248, -11.908], [1.422, 1.297, -11.858], [-0.06, 3.518, -11.746], [-4.665, 2.644, -10.443], [-3.076, 5.453, -10.398], [3.12, 5.34, -10.377], [6.134, 5.35, -10.36], [-0.037, 5.405, -10.211], [1.595, 2.784, -10.08], [-1.524, 2.614, -10.053], [-6.22, 3.585, -9.77], [-3.126, 3.601, -9.777], [1.57, 6.273, -9.713], [-1.556, 6.302, -9.627], [-1.572, 0.841, -9.615], [3.162, 3.598, -9.61], [-0.006, 3.606, -9.567], [-6.22, 3.57, -7.787], [-3.127, 3.602, -7.79], [1.568, 6.279, -7.777], [-1.556, 6.284, -7.734], [-1.562, 0.863, -7.719], [3.134, 3.596, -7.716], [-0.002, 3.601, -7.67], [-4.663, 2.696, -7.214], [-1.577, 2.688, -7.205], [1.562, 2.674, -7.198], [-7.755, 2.694, -7.165], [-3.095, 5.367, -7.165], [0.011, 5.399, -7.168], [3.094, 5.378, -7.148], [-4.659, 2.691, -5.28], [-3.101, 5.373, -5.258], [-1.565, 2.688, -5.27], [0.005, 5.391, -5.259], [0.006, 0.002, -5.258], [1.559, 2.68, -5.268], [3.1, 5.381, -5.251], [-6.207, 3.584, -4.687], [3.106, 3.582, -4.688], [-3.11, 3.582, -4.688], [-1.553, 6.277, -4.684], [-1.552, 0.898, -4.69], [-0.001, 3.584, -4.707], [1.552, 6.284, -4.682], [-6.212, 3.586, -2.781], [3.106, 3.586, -2.781], [-3.106, 3.586, -2.781], [-1.553, 6.276, -2.781], [-1.553, 0.897, -2.781], [0.0, 3.586, -2.781], [1.553, 6.276, -2.781], [-4.659, 2.69, -2.193], [-3.106, 5.38, -2.193], [-1.553, 2.69, -2.193], [0.0, 5.38, -2.193], [0.0, 0.0, -2.193], [1.553, 2.69, -2.193], [3.106, 5.38, -2.193], [-4.659, 2.69, -0.294], [-3.106, 5.38, -0.294], [-1.553, 2.69, -0.294], [0.0, 5.38, -0.294], [0.0, 0.0, -0.294], [1.553, 2.69, -0.294], [3.106, 5.38, -0.294], [-6.212, 3.586, 0.294], [3.106, 3.586, 0.294], [-3.106, 3.586, 0.294], [-1.553, 6.276, 0.294], [-1.553, 0.897, 0.294], [0.0, 3.586, 0.294], [1.553, 6.276, 0.294], [-6.212, 3.586, 2.193], [3.106, 3.586, 2.193], [-3.106, 3.586, 2.193], [-1.553, 6.276, 2.193], [-1.553, 0.897, 2.193], [0.0, 3.586, 2.193], [1.553, 6.276, 2.193], [-4.659, 2.69, 2.781], [-3.106, 5.38, 2.781], [-1.553, 2.69, 2.781], [0.0, 5.38, 2.781], [0.0, 0.0, 2.781], [1.553, 2.69, 2.781], [3.106, 5.38, 2.781], [-4.656, 2.692, 4.675], [-3.104, 5.376, 4.681], [-1.555, 2.688, 4.676], [-0.0, 5.381, 4.684], [0.004, 0.001, 4.684], [1.552, 2.687, 4.672], [3.107, 5.384, 4.68], [-6.203, 3.589, 5.281], [3.102, 3.585, 5.263], [-3.106, 3.58, 5.287], [-1.557, 6.277, 5.276], [-1.551, 0.9, 5.277], [-0.002, 3.579, 5.269], [1.554, 6.284, 5.276], [3.095, 3.582, 7.147], [-0.009, 3.575, 7.159], [1.552, 6.293, 7.171], [-1.538, 0.905, 7.175], [-1.558, 6.282, 7.177], [-6.195, 3.592, 7.18], [-3.11, 3.57, 7.188], [0.007, 5.366, 7.718], [3.106, 5.372, 7.734], [-3.13, 5.37, 7.749], [0.019, 0.015, 7.75], [1.548, 2.702, 7.785], [-1.551, 2.691, 7.808], [-4.661, 2.694, 7.837], [0.003, 5.366, 9.587], [3.15, 5.394, 9.593], [-3.098, 5.348, 9.628], [-7.72, 2.722, 9.658], [1.538, 2.696, 9.676], [-1.554, 2.668, 9.74], [-4.663, 2.718, 9.789], [-1.541, 6.281, 10.032], [-1.534, 0.857, 10.183], [1.553, 6.229, 10.204], [3.129, 3.555, 10.298], [-3.084, 3.584, 10.317], [-0.01, 3.616, 10.312], [-6.226, 3.649, 10.331], [2.158, 4.591, 11.672], [-1.7, 5.948, 11.846], [4.603, 5.47, 11.922], [0.792, 6.532, 11.948], [1.31, 1.77, 12.18], [-2.683, 3.496, 12.241], [-0.2, 4.052, 12.404], [-4.099, 5.526, 12.484], [2.81, 6.431, 13.274], [-1.081, 7.752, 13.28], [-0.959, 1.906, 13.315], [-4.846, 3.143, 13.375], [1.885, 3.9, 13.952], [-1.979, 5.224, 14.045], [4.336, 4.59, 14.156], [0.435, 5.96, 14.205], [1.113, 1.605, 14.721], [-2.76, 2.946, 14.739], [-0.352, 3.625, 14.971], [-4.255, 4.97, 14.982], [2.571, 5.796, 15.598], [-1.316, 7.152, 15.617], [-1.195, 1.202, 15.723], [-5.082, 2.538, 15.749], [1.733, 3.38, 16.437], [-2.158, 4.726, 16.468], [0.29, 5.497, 16.589], [4.173, 4.158, 16.579], [0.887, 0.954, 17.212], [-2.992, 2.29, 17.206], [-0.566, 3.016, 17.391], [-4.464, 4.337, 17.437], [-1.497, 6.617, 18.03], [2.385, 5.26, 18.02], [-1.402, 0.608, 18.166], [-5.285, 1.961, 18.19], [1.535, 2.778, 18.851], [-2.371, 4.126, 18.846], [3.967, 3.554, 18.978], [0.088, 4.911, 18.976], [-7.076, 3.071, 19.674], [-3.19, 1.716, 19.655], [-0.751, 2.477, 19.769], [-4.655, 3.79, 19.887], [-1.706, 6.006, 20.468], [2.17, 4.658, 20.461], [4.592, 5.356, 20.65], [0.721, 6.75, 20.639], [-2.564, 3.605, 21.217], [1.38, 2.258, 21.271]]}, "structure_relaxed_in_r2scan": {"lattice_angstrom": [[6.212, 5.38, 0.0], [-7.765, 2.69, 0.0], [-1.038, -2.097, 36.236]], "species": ["Ni", "Ni", "Ni", "Ni", "Mo", "Mo", "Mo", "Mo", "Ni", "Ni", "Ni", "Ni", "Ni", "Ni", "Ni", "Ni", "Ni", "Al", "Al", "Al", "Al", "Al", "Al", "Al", "N", "N", "N", "N", "N", "N", "N", "Al", "Al", "Al", "Al", "Al", "Al", "Al", "N", "N", "N", "N", "N", "N", "N", "Al", "Al", "Al", "Al", "Al", "Al", "Al", "N", "N", "N", "N", "N", "N", "N", "Al", "Al", "Al", "Al", "Al", "Al", "Al", "N", "N", "N", "N", "N", "N", "N", "Al", "Al", "Al", "Al", "Al", "Al", "Al", "N", "N", "N", "N", "N", "N", "N", "Al", "Al", "Al", "Al", "Al", "Al", "Al", "N", "N", "N", "N", "N", "N", "N", "Al", "Al", "Al", "Al", "Al", "Al", "Al", "N", "N", "N", "N", "N", "N", "N", "Al", "Al", "Al", "Al", "Al", "Al", "Al", "N", "N", "N", "N", "N", "N", "N", "Al", "Al", "Al", "Al", "Al", "Al", "Al", "N", "N", "N", "N", "N", "N", "N", "Ni", "Ni", "Ni", "Ni", "Ni", "Ni", "Mo", "Mo", "Mo", "Mo", "Ni", "Ni", "Ni", "Ni", "Ni", "Ni", "Ni", "Ni", "Ni", "Ni", "Ni", "Ni", "Mo", "Mo", "Mo", "Mo", "Ni", "Ni", "Ni", "Ni", "Ni", "Ni", "Ni", "Ni", "Ni", "Ni", "Ni", "Ni", "Mo", "Mo", "Mo", "Mo", "Ni", "Ni", "Ni", "Ni", "Ni", "Ni", "Ni", "Ni"], "cartesian_positions_angstrom": [[0.945, 6.366, -14.895], [4.818, 5.064, -14.809], [-2.303, 3.239, -14.197], [1.553, 1.92, -14.16], [0.141, 4.025, -14.07], [-3.774, 5.281, -13.776], [-0.907, 7.484, -13.341], [3.064, 6.261, -13.288], [-4.709, 2.783, -13.279], [-0.792, 1.522, -13.083], [-1.619, 5.24, -12.584], [2.208, 3.773, -12.559], [0.777, 5.841, -12.49], [4.597, 4.566, -12.381], [-2.768, 3.176, -11.946], [1.394, 1.241, -11.882], [-0.089, 3.504, -11.814], [-4.665, 2.642, -10.419], [-3.07, 5.448, -10.401], [3.122, 5.35, -10.384], [6.131, 5.346, -10.363], [-0.031, 5.403, -10.23], [1.596, 2.788, -10.14], [-1.528, 2.619, -10.084], [-6.216, 3.591, -9.759], [-3.128, 3.603, -9.75], [1.57, 6.272, -9.692], [-1.547, 6.297, -9.621], [-1.567, 0.851, -9.607], [3.16, 3.597, -9.618], [-0.004, 3.601, -9.58], [-6.217, 3.576, -7.809], [-3.127, 3.602, -7.803], [1.566, 6.278, -7.784], [-1.551, 6.283, -7.746], [-1.56, 0.868, -7.73], [3.131, 3.594, -7.739], [-0.0, 3.597, -7.696], [-4.664, 2.697, -7.202], [-1.575, 2.691, -7.191], [1.561, 2.676, -7.186], [-7.753, 2.696, -7.162], [-3.095, 5.371, -7.161], [0.011, 5.393, -7.16], [3.097, 5.378, -7.146], [-4.66, 2.693, -5.286], [-3.103, 5.375, -5.264], [-1.564, 2.69, -5.275], [0.005, 5.388, -5.263], [0.007, 0.003, -5.265], [1.558, 2.681, -5.273], [3.101, 5.38, -5.257], [-6.207, 3.586, -4.681], [3.106, 3.584, -4.682], [-3.109, 3.584, -4.682], [-1.553, 6.277, -4.68], [-1.551, 0.898, -4.684], [-0.0, 3.584, -4.696], [1.554, 6.284, -4.679], [-6.212, 3.586, -2.781], [3.106, 3.586, -2.781], [-3.106, 3.586, -2.781], [-1.553, 6.276, -2.781], [-1.553, 0.897, -2.781], [0.0, 3.586, -2.781], [1.553, 6.276, -2.781], [-4.659, 2.69, -2.193], [-3.106, 5.38, -2.193], [-1.553, 2.69, -2.193], [0.0, 5.38, -2.193], [0.0, 0.0, -2.193], [1.553, 2.69, -2.193], [3.106, 5.38, -2.193], [-4.659, 2.69, -0.294], [-3.106, 5.38, -0.294], [-1.553, 2.69, -0.294], [0.0, 5.38, -0.294], [0.0, 0.0, -0.294], [1.553, 2.69, -0.294], [3.106, 5.38, -0.294], [-6.212, 3.586, 0.294], [3.106, 3.586, 0.294], [-3.106, 3.586, 0.294], [-1.553, 6.276, 0.294], [-1.553, 0.897, 0.294], [0.0, 3.586, 0.294], [1.553, 6.276, 0.294], [-6.212, 3.586, 2.193], [3.106, 3.586, 2.193], [-3.106, 3.586, 2.193], [-1.553, 6.276, 2.193], [-1.553, 0.897, 2.193], [0.0, 3.586, 2.193], [1.553, 6.276, 2.193], [-4.659, 2.69, 2.781], [-3.106, 5.38, 2.781], [-1.553, 2.69, 2.781], [0.0, 5.38, 2.781], [0.0, 0.0, 2.781], [1.553, 2.69, 2.781], [3.106, 5.38, 2.781], [-4.66, 2.695, 4.679], [-3.11, 5.38, 4.686], [-1.559, 2.691, 4.678], [-0.006, 5.385, 4.688], [-0.0, 0.004, 4.689], [1.548, 2.691, 4.676], [3.103, 5.387, 4.685], [-6.206, 3.593, 5.272], [3.097, 3.589, 5.258], [-3.108, 3.584, 5.279], [-1.562, 6.28, 5.272], [-1.554, 0.904, 5.27], [-0.007, 3.584, 5.261], [1.548, 6.288, 5.269], [3.088, 3.588, 7.152], [-0.016, 3.58, 7.157], [1.544, 6.298, 7.172], [-1.545, 0.911, 7.175], [-1.567, 6.284, 7.181], [-6.202, 3.598, 7.177], [-3.112, 3.577, 7.188], [-0.002, 5.37, 7.709], [3.099, 5.383, 7.719], [-3.138, 5.375, 7.74], [0.013, 0.02, 7.735], [1.538, 2.707, 7.768], [-1.555, 2.696, 7.799], [-4.665, 2.703, 7.814], [-0.008, 5.37, 9.592], [3.131, 5.401, 9.592], [-3.119, 5.36, 9.635], [-7.733, 2.724, 9.647], [1.528, 2.705, 9.672], [-1.556, 2.67, 9.743], [-4.665, 2.727, 9.771], [-1.556, 6.287, 10.016], [-1.546, 0.856, 10.178], [1.538, 6.251, 10.17], [3.106, 3.575, 10.248], [-3.086, 3.59, 10.304], [-0.015, 3.621, 10.303], [-6.232, 3.653, 10.292], [2.222, 4.512, 11.727], [-1.663, 5.92, 11.826], [4.63, 5.442, 11.93], [0.852, 6.497, 11.948], [1.296, 1.623, 12.165], [-2.674, 3.482, 12.234], [-0.127, 4.032, 12.406], [-4.066, 5.507, 12.549], [2.853, 6.372, 13.313], [-1.056, 7.651, 13.334], [-0.925, 1.866, 13.316], [-4.814, 3.076, 13.381], [1.924, 3.875, 13.997], [-1.917, 5.196, 14.036], [4.383, 4.565, 14.197], [0.504, 5.923, 14.233], [1.156, 1.577, 14.69], [-2.718, 2.918, 14.728], [-0.318, 3.583, 14.984], [-4.213, 4.932, 14.991], [2.618, 5.773, 15.64], [-1.275, 7.106, 15.664], [-1.143, 1.177, 15.736], [-5.049, 2.502, 15.756], [1.765, 3.338, 16.455], [-2.128, 4.686, 16.467], [0.32, 5.443, 16.601], [4.203, 4.107, 16.604], [0.925, 0.929, 17.202], [-2.958, 2.263, 17.194], [-0.531, 3.002, 17.403], [-4.425, 4.327, 17.445], [-1.476, 6.572, 18.042], [2.415, 5.223, 18.025], [-1.371, 0.575, 18.188], [-5.26, 1.93, 18.205], [1.57, 2.761, 18.869], [-2.334, 4.119, 18.857], [3.999, 3.534, 19.015], [0.123, 4.888, 18.988], [-7.055, 3.035, 19.676], [-3.167, 1.678, 19.653], [-0.735, 2.437, 19.76], [-4.628, 3.747, 19.88], [-1.671, 5.993, 20.478], [2.206, 4.648, 20.47], [4.615, 5.327, 20.685], [0.757, 6.739, 20.656], [-2.539, 3.58, 21.21], [1.412, 2.212, 21.265]]}}, {"contact_face": "(010)", "contact_strains_percent": [5.3, -3.9], "area_angstrom2": 75.2, "formula": "Al81Mo20N81Ni67", "electron_barrier_eV": 3.38, "hole_barrier_eV": 2.23, "interface_energy_J_per_m2": 2.75, "rough_electron_barrier_at_the_opposite_face_eV": 2.66, "k_mesh": [4, 4, 1], "largest_force_eV_per_angstrom": 0.105, "relaxation_settled": true, "thickest_mixed_layer_angstrom": 0.0, "contact_atoms": 87, "contact_atoms_over_3.6_angstrom_from_the_semiconductors": 56, "structure_from_the_learned_potential": {"lattice_angstrom": [[9.318, 0.0, 0.0], [4.659, 8.069, 0.0], [-5.219, -2.202, 36.243]], "species": ["Ni", "Ni", "Ni", "Ni", "Ni", "Ni", "Ni", "Ni", "Ni", "Mo", "Mo", "Mo", "Ni", "Mo", "Ni", "Ni", "Ni", "Ni", "Ni", "Ni", "Ni", "Ni", "Ni", "Al", "Al", "Al", "Al", "Al", "Al", "Al", "Al", "Al", "N", "N", "N", "N", "N", "N", "N", "N", "N", "Al", "Al", "Al", "Al", "Al", "Al", "Al", "Al", "Al", "N", "N", "N", "N", "N", "N", "N", "N", "N", "Al", "Al", "Al", "Al", "Al", "Al", "Al", "Al", "Al", "N", "N", "N", "N", "N", "N", "N", "N", "N", "Al", "Al", "Al", "Al", "Al", "Al", "Al", "Al", "Al", "N", "N", "N", "N", "N", "N", "N", "N", "N", "Al", "Al", "Al", "Al", "Al", "Al", "Al", "Al", "Al", "N", "N", "N", "N", "N", "N", "N", "N", "N", "Al", "Al", "Al", "Al", "Al", "Al", "Al", "Al", "Al", "N", "N", "N", "N", "N", "N", "N", "N", "N", "Al", "Al", "Al", "Al", "Al", "Al", "Al", "Al", "Al", "N", "N", "N", "N", "N", "N", "N", "N", "N", "Al", "Al", "Al", "Al", "Al", "Al", "Al", "Al", "Al", "N", "N", "N", "N", "N", "N", "N", "N", "N", "Al", "Al", "Al", "Al", "Al", "Al", "Al", "Al", "Al", "N", "N", "N", "N", "N", "N", "N", "N", "N", "Ni", "Ni", "Ni", "Ni", "Ni", "Ni", "Ni", "Ni", "Mo", "Ni", "Ni", "Ni", "Mo", "Ni", "Mo", "Mo", "Ni", "Ni", "Ni", "Ni", "Ni", "Ni", "Ni", "Ni", "Mo", "Mo", "Mo", "Mo", "Ni", "Ni", "Ni", "Ni", "Ni", "Ni", "Ni", "Ni", "Ni", "Ni", "Ni", "Ni", "Mo", "Mo", "Mo", "Mo", "Ni", "Ni", "Ni", "Ni", "Ni", "Ni", "Ni", "Ni", "Ni", "Ni", "Ni", "Ni", "Mo", "Mo", "Mo", "Mo", "Ni", "Ni", "Ni", "Ni"], "cartesian_positions_angstrom": [[8.637, 6.669, -14.551], [5.148, 4.626, -14.564], [7.584, 4.445, -14.547], [4.17, 2.384, -14.424], [7.501, 0.655, -14.38], [0.629, 0.387, -14.375], [1.698, 2.606, -14.372], [11.079, 6.526, -14.352], [2.913, 0.468, -13.247], [2.872, 4.55, -13.246], [8.772, 2.554, -13.222], [6.356, 6.4, -13.226], [9.724, 4.769, -13.164], [5.314, 0.395, -13.148], [6.288, 2.601, -13.049], [3.976, 6.751, -12.973], [3.252, 2.506, -12.206], [5.013, 4.424, -12.213], [7.538, 4.491, -12.201], [8.572, 6.68, -12.173], [1.015, 1.137, -12.075], [7.689, 0.725, -11.952], [11.008, 6.414, -11.914], [3.233, 5.316, -10.367], [7.756, 2.746, -10.351], [3.126, 0.018, -10.343], [9.271, 5.336, -10.297], [1.555, 2.713, -10.262], [4.636, 8.0, -10.245], [6.25, 5.354, -10.241], [4.67, 2.745, -10.223], [6.118, 0.024, -10.231], [10.904, 6.237, -9.78], [7.731, 0.904, -9.755], [1.54, 0.876, -9.74], [9.323, 3.573, -9.665], [4.624, 0.943, -9.652], [4.692, 6.256, -9.635], [7.772, 6.312, -9.625], [3.087, 3.592, -9.616], [6.229, 3.565, -9.587], [10.886, 6.26, -7.79], [7.758, 0.905, -7.771], [1.55, 0.895, -7.765], [9.315, 3.582, -7.749], [4.64, 0.912, -7.737], [4.668, 6.264, -7.732], [7.771, 6.289, -7.726], [3.102, 3.588, -7.715], [6.218, 3.585, -7.702], [10.868, 8.06, -7.226], [9.309, 0.006, -7.207], [9.334, 5.382, -7.193], [12.421, 5.385, -7.174], [1.546, 2.678, -7.181], [7.773, 2.676, -7.17], [3.095, 0.013, -7.171], [6.222, 5.383, -7.153], [4.656, 2.693, -7.151], [-0.002, 0.002, -5.275], [10.868, 2.686, -5.265], [12.422, 5.383, -5.262], [7.762, 8.073, -5.26], [4.658, 2.69, -5.25], [6.216, 5.382, -5.252], [10.871, 8.064, -5.281], [7.769, 2.685, -5.259], [9.325, 5.381, -5.27], [7.761, 0.891, -4.694], [9.319, 3.588, -4.689], [10.871, 6.279, -4.689], [1.548, 0.894, -4.687], [3.101, 3.587, -4.687], [4.658, 6.28, -4.69], [4.662, 0.892, -4.692], [6.215, 3.584, -4.684], [7.771, 6.278, -4.688], [7.765, 0.897, -2.781], [9.318, 3.586, -2.781], [10.871, 6.276, -2.781], [1.553, 0.897, -2.781], [3.106, 3.586, -2.781], [4.659, 6.276, -2.781], [4.659, 0.897, -2.781], [6.212, 3.586, -2.781], [7.765, 6.276, -2.781], [0.0, 0.0, -2.193], [10.871, 2.69, -2.193], [12.424, 5.38, -2.193], [7.765, 8.069, -2.193], [4.659, 2.69, -2.193], [6.212, 5.38, -2.193], [10.871, 8.069, -2.193], [7.765, 2.69, -2.193], [9.318, 5.38, -2.193], [0.0, 0.0, -0.294], [10.871, 2.69, -0.294], [12.424, 5.38, -0.294], [7.765, 8.069, -0.294], [4.659, 2.69, -0.294], [6.212, 5.38, -0.294], [10.871, 8.069, -0.294], [7.765, 2.69, -0.294], [9.318, 5.38, -0.294], [7.765, 0.897, 0.294], [9.318, 3.586, 0.294], [10.871, 6.276, 0.294], [1.553, 0.897, 0.294], [3.106, 3.586, 0.294], [4.659, 6.276, 0.294], [4.659, 0.897, 0.294], [6.212, 3.586, 0.294], [7.765, 6.276, 0.294], [7.765, 0.897, 2.193], [9.318, 3.586, 2.193], [10.871, 6.276, 2.193], [1.553, 0.897, 2.193], [3.106, 3.586, 2.193], [4.659, 6.276, 2.193], [4.659, 0.897, 2.193], [6.212, 3.586, 2.193], [7.765, 6.276, 2.193], [0.0, 0.0, 2.781], [10.871, 2.69, 2.781], [12.424, 5.38, 2.781], [7.765, 8.069, 2.781], [4.659, 2.69, 2.781], [6.212, 5.38, 2.781], [10.871, 8.069, 2.781], [7.765, 2.69, 2.781], [9.318, 5.38, 2.781], [0.005, 0.001, 4.677], [10.873, 2.691, 4.684], [12.424, 5.382, 4.675], [7.768, 8.07, 4.679], [4.66, 2.692, 4.68], [6.209, 5.381, 4.684], [10.875, 8.065, 4.687], [7.761, 2.686, 4.68], [9.316, 5.378, 4.679], [7.774, 0.89, 5.275], [9.313, 3.583, 5.26], [10.871, 6.266, 5.278], [1.556, 0.895, 5.275], [3.109, 3.596, 5.273], [4.652, 6.28, 5.282], [4.662, 0.898, 5.267], [6.21, 3.589, 5.276], [7.762, 6.277, 5.272], [9.3, 3.577, 7.15], [4.668, 0.899, 7.166], [7.76, 6.283, 7.17], [3.115, 3.607, 7.171], [1.572, 0.897, 7.175], [7.783, 0.884, 7.176], [10.863, 6.256, 7.18], [4.649, 6.289, 7.18], [6.201, 3.588, 7.18], [10.874, 2.708, 7.718], [10.882, 8.053, 7.726], [7.752, 2.677, 7.748], [9.297, 5.358, 7.756], [6.196, 5.396, 7.758], [4.646, 2.69, 7.765], [3.124, 0.003, 7.765], [4.689, 8.07, 7.81], [12.428, 5.393, 7.827], [10.856, 2.73, 9.588], [10.891, 8.012, 9.606], [6.196, 5.405, 9.647], [9.265, 5.31, 9.657], [7.732, 2.661, 9.653], [4.656, 2.683, 9.674], [3.156, 0.019, 9.678], [0.087, 0.033, 9.732], [12.384, 5.411, 9.758], [6.197, 3.611, 10.139], [7.78, 0.852, 10.182], [9.286, 3.515, 10.198], [4.733, 0.892, 10.192], [7.747, 6.291, 10.201], [10.779, 6.249, 10.226], [1.642, 0.973, 10.226], [3.096, 3.577, 10.259], [4.664, 6.3, 10.402], [2.364, 1.867, 11.832], [9.83, 6.302, 11.938], [5.482, 0.677, 11.938], [9.286, 2.662, 11.94], [5.998, 3.988, 11.942], [7.974, 0.41, 11.996], [7.266, 6.349, 12.031], [3.376, 4.139, 12.067], [4.81, 6.163, 12.523], [1.01, 0.35, 13.075], [8.136, 4.472, 13.137], [11.798, 6.449, 13.157], [10.58, 4.255, 13.181], [4.563, 2.455, 13.198], [3.535, 0.169, 13.205], [7.077, 2.225, 13.235], [5.879, 4.287, 14.302], [2.396, 2.208, 14.319], [9.405, 6.241, 14.348], [8.255, 0.166, 14.369], [5.78, 0.407, 14.382], [6.872, 6.472, 14.375], [9.272, 2.43, 14.394], [3.479, 4.492, 14.4], [1.115, 0.417, 15.574], [4.616, 2.443, 15.6], [8.089, 4.454, 15.586], [11.597, 6.472, 15.608], [7.111, 2.131, 15.628], [10.601, 4.168, 15.595], [4.748, 6.229, 15.566], [3.609, 0.123, 15.616], [9.264, 2.447, 16.838], [3.447, 4.466, 16.832], [6.926, 6.474, 16.84], [5.763, 0.422, 16.856], [8.239, 0.191, 16.868], [2.413, 2.208, 16.838], [5.901, 4.238, 16.86], [9.386, 6.239, 16.871], [7.052, 2.229, 18.099], [10.549, 4.249, 18.074], [4.733, 6.263, 18.065], [3.559, 0.206, 18.105], [1.084, 0.476, 18.09], [4.575, 2.502, 18.095], [8.06, 4.509, 18.119], [11.554, 6.54, 18.09], [8.24, 0.193, 19.323], [2.406, 2.219, 19.273], [5.901, 4.237, 19.348], [9.384, 6.239, 19.342], [9.255, 2.452, 19.3], [3.437, 4.472, 19.308], [6.93, 6.475, 19.375], [5.769, 0.418, 19.365], [1.121, 0.405, 20.602], [4.621, 2.428, 20.602], [8.087, 4.466, 20.664], [11.593, 6.475, 20.567], [7.09, 2.15, 20.567], [10.564, 4.191, 20.543], [4.772, 6.207, 20.589], [3.619, 0.137, 20.59]]}, "structure_relaxed_in_r2scan": {"lattice_angstrom": [[9.318, 0.0, 0.0], [4.659, 8.069, 0.0], [-5.179, -2.231, 36.312]], "species": ["Ni", "Ni", "Ni", "Ni", "Ni", "Ni", "Ni", "Ni", "Ni", "Mo", "Mo", "Mo", "Ni", "Mo", "Ni", "Ni", "Ni", "Ni", "Ni", "Ni", "Ni", "Ni", "Ni", "Al", "Al", "Al", "Al", "Al", "Al", "Al", "Al", "Al", "N", "N", "N", "N", "N", "N", "N", "N", "N", "Al", "Al", "Al", "Al", "Al", "Al", "Al", "Al", "Al", "N", "N", "N", "N", "N", "N", "N", "N", "N", "Al", "Al", "Al", "Al", "Al", "Al", "Al", "Al", "Al", "N", "N", "N", "N", "N", "N", "N", "N", "N", "Al", "Al", "Al", "Al", "Al", "Al", "Al", "Al", "Al", "N", "N", "N", "N", "N", "N", "N", "N", "N", "Al", "Al", "Al", "Al", "Al", "Al", "Al", "Al", "Al", "N", "N", "N", "N", "N", "N", "N", "N", "N", "Al", "Al", "Al", "Al", "Al", "Al", "Al", "Al", "Al", "N", "N", "N", "N", "N", "N", "N", "N", "N", "Al", "Al", "Al", "Al", "Al", "Al", "Al", "Al", "Al", "N", "N", "N", "N", "N", "N", "N", "N", "N", "Al", "Al", "Al", "Al", "Al", "Al", "Al", "Al", "Al", "N", "N", "N", "N", "N", "N", "N", "N", "N", "Al", "Al", "Al", "Al", "Al", "Al", "Al", "Al", "Al", "N", "N", "N", "N", "N", "N", "N", "N", "N", "Ni", "Ni", "Ni", "Ni", "Ni", "Ni", "Ni", "Ni", "Mo", "Ni", "Ni", "Ni", "Mo", "Ni", "Mo", "Mo", "Ni", "Ni", "Ni", "Ni", "Ni", "Ni", "Ni", "Ni", "Mo", "Mo", "Mo", "Mo", "Ni", "Ni", "Ni", "Ni", "Ni", "Ni", "Ni", "Ni", "Ni", "Ni", "Ni", "Ni", "Mo", "Mo", "Mo", "Mo", "Ni", "Ni", "Ni", "Ni", "Ni", "Ni", "Ni", "Ni", "Ni", "Ni", "Ni", "Ni", "Mo", "Mo", "Mo", "Mo", "Ni", "Ni", "Ni", "Ni"], "cartesian_positions_angstrom": [[8.608, 6.641, -14.621], [5.104, 4.614, -14.594], [7.536, 4.422, -14.591], [4.135, 2.361, -14.53], [7.476, 0.622, -14.469], [0.605, 0.336, -14.496], [1.665, 2.575, -14.423], [11.067, 6.495, -14.408], [2.875, 0.43, -13.36], [2.82, 4.508, -13.273], [8.725, 2.55, -13.285], [6.342, 6.373, -13.296], [9.672, 4.783, -13.214], [5.279, 0.389, -13.232], [6.244, 2.586, -13.127], [3.96, 6.701, -13.057], [3.241, 2.435, -12.306], [4.962, 4.391, -12.237], [7.508, 4.463, -12.239], [8.543, 6.686, -12.222], [0.974, 1.132, -12.24], [7.662, 0.68, -12.057], [10.993, 6.406, -11.973], [3.212, 5.324, -10.353], [7.765, 2.734, -10.353], [3.12, 0.008, -10.302], [9.266, 5.337, -10.309], [1.584, 2.681, -10.28], [4.66, 8.055, -10.256], [6.242, 5.365, -10.269], [4.63, 2.742, -10.244], [6.128, 0.025, -10.247], [10.893, 6.244, -9.772], [7.736, 0.907, -9.736], [1.562, 0.875, -9.662], [9.339, 3.564, -9.678], [4.629, 0.938, -9.649], [4.685, 6.284, -9.658], [7.768, 6.296, -9.616], [3.081, 3.607, -9.586], [6.215, 3.564, -9.619], [10.884, 6.26, -7.806], [7.76, 0.904, -7.784], [1.556, 0.894, -7.748], [9.323, 3.578, -7.771], [4.644, 0.912, -7.746], [4.666, 6.274, -7.757], [7.771, 6.284, -7.733], [3.098, 3.592, -7.714], [6.213, 3.585, -7.734], [10.869, 8.06, -7.216], [9.308, 0.006, -7.19], [9.336, 5.376, -7.19], [12.423, 5.394, -7.168], [1.547, 2.682, -7.159], [7.771, 2.683, -7.176], [3.105, 0.006, -7.154], [6.216, 5.382, -7.158], [4.658, 2.694, -7.147], [-0.005, 0.002, -5.275], [10.866, 2.687, -5.261], [12.423, 5.387, -5.266], [7.765, 8.071, -5.257], [4.66, 2.691, -5.254], [6.213, 5.38, -5.26], [10.871, 8.064, -5.286], [7.768, 2.687, -5.269], [9.326, 5.379, -5.276], [7.76, 0.894, -4.691], [9.317, 3.588, -4.684], [10.87, 6.279, -4.686], [1.549, 0.894, -4.682], [3.103, 3.59, -4.684], [4.66, 6.28, -4.684], [4.665, 0.894, -4.685], [6.216, 3.586, -4.682], [7.771, 6.275, -4.686], [7.765, 0.897, -2.781], [9.318, 3.586, -2.781], [10.871, 6.276, -2.781], [1.553, 0.897, -2.781], [3.106, 3.586, -2.781], [4.659, 6.276, -2.781], [4.659, 0.897, -2.781], [6.212, 3.586, -2.781], [7.765, 6.276, -2.781], [0.0, 0.0, -2.193], [10.871, 2.69, -2.193], [12.424, 5.38, -2.193], [7.765, 8.069, -2.193], [4.659, 2.69, -2.193], [6.212, 5.38, -2.193], [10.871, 8.069, -2.193], [7.765, 2.69, -2.193], [9.318, 5.38, -2.193], [0.0, 0.0, -0.294], [10.871, 2.69, -0.294], [12.424, 5.38, -0.294], [7.765, 8.069, -0.294], [4.659, 2.69, -0.294], [6.212, 5.38, -0.294], [10.871, 8.069, -0.294], [7.765, 2.69, -0.294], [9.318, 5.38, -0.294], [7.765, 0.897, 0.294], [9.318, 3.586, 0.294], [10.871, 6.276, 0.294], [1.553, 0.897, 0.294], [3.106, 3.586, 0.294], [4.659, 6.276, 0.294], [4.659, 0.897, 0.294], [6.212, 3.586, 0.294], [7.765, 6.276, 0.294], [7.765, 0.897, 2.193], [9.318, 3.586, 2.193], [10.871, 6.276, 2.193], [1.553, 0.897, 2.193], [3.106, 3.586, 2.193], [4.659, 6.276, 2.193], [4.659, 0.897, 2.193], [6.212, 3.586, 2.193], [7.765, 6.276, 2.193], [0.0, 0.0, 2.781], [10.871, 2.69, 2.781], [12.424, 5.38, 2.781], [7.765, 8.069, 2.781], [4.659, 2.69, 2.781], [6.212, 5.38, 2.781], [10.871, 8.069, 2.781], [7.765, 2.69, 2.781], [9.318, 5.38, 2.781], [0.004, 0.008, 4.677], [10.872, 2.698, 4.685], [12.422, 5.389, 4.677], [7.768, 8.076, 4.682], [4.659, 2.698, 4.682], [6.209, 5.387, 4.684], [10.874, 8.071, 4.688], [7.761, 2.692, 4.682], [9.313, 5.382, 4.68], [7.774, 0.899, 5.271], [9.312, 3.59, 5.258], [10.868, 6.273, 5.271], [1.555, 0.902, 5.269], [3.108, 3.603, 5.267], [4.653, 6.289, 5.273], [4.663, 0.904, 5.262], [6.21, 3.595, 5.269], [7.763, 6.283, 5.267], [9.3, 3.589, 7.154], [4.667, 0.91, 7.164], [7.761, 6.293, 7.169], [3.114, 3.62, 7.168], [1.572, 0.911, 7.171], [7.783, 0.897, 7.174], [10.86, 6.269, 7.174], [4.65, 6.305, 7.173], [6.2, 3.598, 7.172], [10.874, 2.72, 7.714], [10.885, 8.065, 7.718], [7.749, 2.69, 7.746], [9.297, 5.369, 7.754], [6.194, 5.406, 7.747], [4.647, 2.702, 7.748], [3.121, 0.014, 7.75], [4.689, 8.085, 7.804], [12.427, 5.413, 7.805], [10.867, 2.751, 9.593], [10.89, 8.035, 9.603], [6.204, 5.413, 9.635], [9.267, 5.33, 9.668], [7.729, 2.681, 9.654], [4.648, 2.706, 9.661], [3.154, 0.034, 9.666], [0.084, 0.072, 9.728], [12.374, 5.431, 9.733], [6.188, 3.629, 10.138], [7.778, 0.875, 10.187], [9.293, 3.528, 10.201], [4.726, 0.909, 10.15], [7.739, 6.312, 10.178], [10.781, 6.27, 10.216], [1.648, 0.992, 10.218], [3.1, 3.623, 10.214], [4.664, 6.326, 10.373], [2.3, 1.782, 11.896], [9.93, 6.359, 11.979], [5.404, 0.762, 11.919], [9.264, 2.671, 11.955], [5.988, 3.963, 11.969], [7.894, 0.43, 12.024], [7.331, 6.318, 12.021], [3.345, 4.084, 12.048], [4.836, 6.151, 12.394], [0.955, 0.303, 13.104], [8.127, 4.457, 13.173], [11.892, 6.403, 13.177], [10.57, 4.25, 13.179], [4.528, 2.464, 13.24], [3.519, 0.143, 13.217], [7.053, 2.229, 13.291], [5.889, 4.231, 14.366], [2.382, 2.16, 14.353], [9.425, 6.2, 14.376], [8.231, 0.167, 14.415], [5.765, 0.37, 14.366], [6.878, 6.423, 14.391], [9.276, 2.406, 14.41], [3.482, 4.436, 14.421], [1.121, 0.364, 15.59], [4.612, 2.376, 15.615], [8.102, 4.4, 15.604], [11.615, 6.417, 15.615], [7.106, 2.087, 15.681], [10.6, 4.129, 15.62], [4.748, 6.187, 15.572], [3.609, 0.078, 15.646], [9.27, 2.407, 16.878], [3.443, 4.416, 16.857], [6.936, 6.431, 16.864], [5.768, 0.378, 16.886], [8.246, 0.151, 16.896], [2.417, 2.153, 16.866], [5.903, 4.185, 16.885], [9.401, 6.188, 16.88], [7.053, 2.197, 18.13], [10.543, 4.22, 18.087], [4.731, 6.234, 18.04], [3.564, 0.174, 18.123], [1.092, 0.429, 18.109], [4.58, 2.462, 18.122], [8.056, 4.474, 18.134], [11.556, 6.514, 18.092], [8.262, 0.143, 19.336], [2.417, 2.174, 19.309], [5.902, 4.186, 19.376], [9.392, 6.188, 19.342], [9.26, 2.413, 19.33], [3.438, 4.441, 19.301], [6.932, 6.443, 19.362], [5.779, 0.376, 19.378], [1.14, 0.341, 20.621], [4.623, 2.381, 20.634], [8.093, 4.406, 20.663], [11.617, 6.414, 20.55], [7.081, 2.118, 20.593], [10.563, 4.154, 20.547], [4.794, 6.151, 20.589], [3.627, 0.096, 20.596]]}}], "run_times": ["structure search with the learned potential PET-MAD, 3 runs (193 to 273 atoms): 862 to 1,984 s each on 16 vCPUs (AMD EPYC).", "r²SCAN relaxation in our DFT code, 2 runs (193 to 249 atoms): 387 to 498 s each on 16 vCPUs (AMD EPYC, Intel Xeon).", "r²SCAN single point in our DFT code (193 atoms): 6,086 s on 16 vCPUs (Intel Xeon).", "r²SCAN single point in our DFT code (249 atoms): 495 s on 16 vCPUs (Intel Xeon)."]}